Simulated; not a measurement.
{"series": "Capture at the levels of S_Ge–v_Ge in germanium", "what_changes": "the charge", "about": "These values are gathered from the members' own records, and the series may have further members that aren't given here. A pair of members is compared in the methods that have both. The methods disagree on it if two put it in opposite orders, each by more than any stated margin, and it's otherwise too close to tell if one is within that margin. Signs are counted likewise. A percentage is null where the mean size is within the margin. Agreement between methods doesn't show that they're right.", "quantities": [{"quantity": "the level above the valence band, in eV", "methods_and_checks": ["DFT, in supercells of 120 to 224 sites, with the screened hybrid HSE06, r²SCAN with 1/ε∞ of exact exchange (DD-r²SCAN), the middle-range hybrid HISS and plain r²SCAN. Each has its own band edges and its own curves, along the line between the two charges' minima. A small v is a vacancy. HSE06's levels passed their lab check, missing 55 measured ones, mostly in Si, Ge and GaN, by 0.13 eV on average (10% of the gap), while HISS's and r²SCAN's failed it. HSE06's differences within a host missed by 0.14 eV, nearly their own mean size, its only three in oxides were about 0.4 eV too shallow, and no gate oxide or silicon nitride was checked."], "members": [{"member": "(0/-1)", "note": "Its own record has further notes.", "HSE06": 0.27, "DD-r²SCAN": 0.22, "HISS": 0.41}, {"member": "(-1/-2)", "note": "Its own record has further notes.", "HSE06": 0.45, "DD-r²SCAN": 0.44, "HISS": 0.66}], "agreement": {"margin": 0.03, "all methods": {"on_each_member's_sign": {"disagree": 0}, "on_each_pair's_order": {"disagree": 0}}, "DD-r²SCAN against HSE06": {"on_each_member's_sign": {"disagree": 0}, "on_each_pair's_order": {"disagree": 0}, "mean_difference": -0.03, "mean_absolute_difference_as_percent_of_the_mean_size": 8.3, "mean_absolute_difference_in_changes_between_members_as_percent_of_their_mean_size": 22.2}, "HISS against HSE06": {"on_each_member's_sign": {"disagree": 0}, "on_each_pair's_order": {"disagree": 0}, "mean_difference": 0.175, "mean_absolute_difference_as_percent_of_the_mean_size": 48.6, "mean_absolute_difference_in_changes_between_members_as_percent_of_their_mean_size": 38.9}}}, {"quantity": "the mean of the two charges' relaxation energies, in eV", "methods_and_checks": ["DFT, in supercells of 120 to 224 sites, with the screened hybrid HSE06, r²SCAN with 1/ε∞ of exact exchange (DD-r²SCAN), the middle-range hybrid HISS and plain r²SCAN. Each has its own band edges and its own curves, along the line between the two charges' minima. A small v is a vacancy. These missed their lab check: 20 in HSE06, mostly in GaN, were too large by 0.17 eV on average (53% of their mean), as an offset and not a factor, though changes within a host were good to 28%."], "members": [{"member": "(0/-1)", "note": "Its own record has further notes."}, {"member": "(-1/-2)", "note": "Its own record has further notes."}]}, {"quantity": "the classical barrier to capturing an electron, in eV, where the level is in the gap and the curves give one under 2.5", "methods_and_checks": ["DFT, in supercells of 120 to 224 sites, with the screened hybrid HSE06, r²SCAN with 1/ε∞ of exact exchange (DD-r²SCAN), the middle-range hybrid HISS and plain r²SCAN. Each has its own band edges and its own curves, along the line between the two charges' minima. A small v is a vacancy. These missed their lab check: half of 16 in HSE06 were 0.12 to 2.3 eV where the measured activation energy is under 0.09, so a high one doesn't show that the real capture is slow."], "members": [{"member": "(0/-1)", "note": "Its own record has further notes. HSE06's and HISS's rest on an extended curve."}, {"member": "(-1/-2)", "note": "Its own record has further notes. HSE06's and DD-r²SCAN's rest on an extended curve."}]}]}